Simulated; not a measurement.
{"formula": "VCoIr2", "space_group": "P4/mmm", "property": "altermagnetism and spin splitting", "method": {"name": "r²SCAN", "program": "dft", "known_error": "Its classing of a given order agreed with a second analysis for all 137 antiferromagnets in our tests, so it is as sure as the calculated order and structure."}, "notes": ["The values leave out spin–orbit coupling.", "The remaining notes are on the crystal's structure and ground state.", "r²SCAN puts the magnetic metals Cr, Fe and Co too low in energy beside many of their compounds, so one that has been made can seem unstable, most of all where that element is among its competing phases.", "r²SCAN can give a metal moments that are too large, or that the real one lacks, and can choose the wrong order."], "structure": {"cell": {"a": 3.788, "c": 3.61}, "sites": [["V", "1a", 0, 0, 0], ["Co", "1c", 0.5, 0.5, 0], ["Ir", "2e", 0, 0.5, 0.5]], "relaxed_in": "r²SCAN", "starting_structure": "a calculated one from the Alexandria database"}, "values": {"is_altermagnet": false, "largest_spin_moment_within_a_sphere_μB": 1.38}, "ground_state": {"method": "r²SCAN", "program": "dft", "energy_above_hull_meV_per_atom": 44, "magnetic_order": "antiferromagnetic"}, "notes_on_the_results": {"notes": ["In the calculated order, spins are parallel out to 3.61 Å, and opposed in all of the Co–Co pairs at 3.79 Å and in all at 5.23 Å. The real crystal's pattern can be another.", "It isn't an altermagnet, since a translation takes one spin's atoms to the other's, which makes the two spins' bands the same at every k-point. None of the orders that were searched is one."]}}